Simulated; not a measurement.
{"title": "SiCl₂(g) + H* → SiHCl₂*, at a surface Si atom on H-covered 4H-SiC(0001)", "sort": "insertion in a surface bond", "process": "epitaxy on 4H-SiC from the vapour, or its doping, pretreatment or contamination", "equation": "SiCl₂(g) + H* → SiHCl₂*", "surface": "H-covered 4H-SiC(0001): the face that ends in Si. Each dangling bond bears H. The site is a surface Si atom. In the equation, * marks a group on the surface.", "molecules": ["dichlorosilylene"], "series": [{"series": "insertion in a surface bond, as the reaction changes (crystal: 4H-SiC; face: (0001); cover of the other sites: H; at a surface Si atom)", "what_changes": "the reaction", "here": "SiCl₂(g) + H* → SiHCl₂*"}, {"series": "insertion in a surface bond, as the face changes (reaction: SiCl₂(g) + H* → SiHCl₂*; crystal: 4H-SiC; cover of the other sites: H)", "what_changes": "the face", "here": "(0001), at a surface Si atom"}], "method": {"slab": "The slab has 8 atomic layers, and was built at the bulk's r²SCAN+rVV10 lattice constants. Its lowest two layers are held, as is the underside's ending of H. The top's reconstruction and cover were chosen, and weren't tested against others. For this record DFT relaxed all but the 36 held atoms of the slab's 120 (Si₄₈C₄₈H₂₄), in a periodic cell of 10.65 by 10.65 Å at 120° (0.98 nm²) that is 25 Å high.", "dft": "Plane-wave PAW DFT in our DFT code, with a cutoff of 510 eV (around which the plane waves fade out), a 2×2 mesh of k-points shifted from Γ by 0.5 and 0.5 of a step, Gaussian smearing of 0.02 eV and a dipole correction. Each gas is one molecule in a box, at the same cutoff. Structures were converged on r²SCAN+rVV10's own forces, to 0.03 eV/Å unless a doubt says otherwise, by our optimiser, in which a learned potential only chooses the next point. Each energy is then a single point with a search for lower electronic states, magnetic ones included. The values in HSE06-D3(BJ), rev-vdW-DF2, RPBE and ωB97M-V are such single points on r²SCAN+rVV10's structures, and not those methods' own minima or saddles. RPBE has no dispersion term, so can put a state that dispersion binds, as it does a large adsorbed molecule, far too high.", "search": "Paths were searched with the potential PET-MAD (PET-MAD-S 1.6, learned from r²SCAN without spin), with D3(BJ) added. From 1 choice of reacting atoms it relaxed 105 poses with the bonds half made, tried to climb from 11 of them to saddles, and drove the bonds from 10 other starts, and found 21 paths, repeats included. 2 of the lowest paths were then tried in DFT. The record gives one that runs downhill from the gas if there is one, and otherwise the lowest, preferring those without side reactions. Each saddle has a negative curvature in DFT, and was followed down on both sides. A lower path, or another reaction altogether, may exist. Any barrier between the gas and the path's start wasn't searched for in DFT.", "clusters": "A value “on a cluster” is the slab's in ωB97M-V, plus the named method's less ωB97M-V's on C3H10Cl2Si2, which is cut from each structure around the reacting atoms, with H on its 9 cut bonds. A gas is its own cluster. Those runs are our DFT code's, all-electron and scalar-relativistic, with the functionals in x2c-TZVPPall with added diffuse functions, and with no counterpoise correction. CCSD(T) is on restricted Hartree–Fock orbitals, with a frozen core and frozen natural orbitals, in x2c-TZVPPall, and MP2 adds the step to x2c-QZVPPall with diffuse functions, without extrapolating. Whatever the cluster leaves out, such as most of a molecule's binding by dispersion, stays the hybrid's. As a test of the cut, the change from r²SCAN+rVV10 to ωB97M-V in the barrier differs by 0.00 eV between cluster and slab, or 0% of that value.", "zero_point_terms": "They are harmonic, from the vibrations of 8 atoms at and around the reacting bonds, with all the others held. Each is for r²SCAN+rVV10's own states, and needn't suit a method whose value is between others.", "warnings": "The optimiser's points go through the program's interface for dynamics, which can warn of a trajectory's energy whenever the search jumps to an unrelated structure. A real change of electronic state at a given structure shows against its single point, and is then listed as a doubt."}, "known_errors": ["This sort of step hasn't been checked against measurements. Where 17 of our saddles' energies from the gas were set against experiments, mostly for small molecules on silicon and metals, r²SCAN+rVV10 was off by 0.38 eV on average (70% of their mean size), and too low in 16. On the same structures the error was 0.30 eV (55%) in rev-vdW-DF2, 0.28 eV (51%) in RPBE.", "In 94 random steps of this kind, a second search with two to four times the tries found a path more than 0.1 eV lower, or one with no barrier, in 6, where barriers averaged 1.0 eV. Six slower ones hadn't ended, and neither search can find a mechanism that wasn't among its routes.", "On our structures, mostly of non-metals, VASP's single points repeated 133 of r²SCAN+rVV10's barriers to 0.008 eV on average (1% of their mean size), and 159 reaction energies to 0.012 eV (1%). A finer k-mesh moved such values by under 0.01 eV on average (under 1%), and by 0.17 eV at most.", "Energies are electronic ones, extrapolated to no smearing, with no zero-point, thermal or entropy terms and no spin–orbit coupling. They hold for this slab and coverage, and the slab's size wasn't varied for this case."], "reacting_bonds": {"site_and_mechanism": "the Si atom enters the Si–H bond", "bonds_to_form": ["Si121–Si5", "Si121–H119"], "bonds_to_break": ["Si5–H119"]}, "outcome": "One saddle was found on the path.", "values": [{"quantity": "barrier", "definition": "The energy of the saddle less that of the path's start.", "eV": {"r²SCAN+rVV10": 0.69, "CCSD(T) on a cluster": 0.83, "HSE06-D3(BJ)": 0.67, "rev-vdW-DF2": 0.8, "RPBE": 1.01, "ωB97M-V": 0.89}, "agreement": "The slab's 4 methods with dispersion span 0.22 eV, or 32% of r²SCAN+rVV10's value.", "zero_point_term_to_add_eV": {"r²SCAN+rVV10": -0.01}}, {"quantity": "saddle's energy from the gas", "definition": "The energy of the saddle less that of the reactants apart. It's negative where the saddle lies below the gas's level.", "eV": {"r²SCAN+rVV10": 0.36, "CCSD(T) on a cluster": 0.56, "HSE06-D3(BJ)": 0.15, "rev-vdW-DF2": 0.49, "RPBE": 1.18, "ωB97M-V": 0.58}, "agreement": "The slab's 4 methods with dispersion agree on the sign, and span 0.43 eV, or 119% of r²SCAN+rVV10's value. RPBE, without dispersion, has the same sign as r²SCAN+rVV10.", "zero_point_term_to_add_eV": {"r²SCAN+rVV10": -0.01}}, {"quantity": "reverse barrier", "definition": "The energy of the saddle less that of the path's end.", "eV": {"r²SCAN+rVV10": 1.7, "CCSD(T) on a cluster": 1.83, "HSE06-D3(BJ)": 1.71, "rev-vdW-DF2": 1.56, "RPBE": 1.59, "ωB97M-V": 1.72}, "agreement": "The slab's 4 methods with dispersion span 0.16 eV, or 9% of r²SCAN+rVV10's value.", "zero_point_term_to_add_eV": {"r²SCAN+rVV10": -0.06}}, {"quantity": "largest rise", "definition": "Each method's own largest rise from one state to a later one, between the reactants and the products, among the states that it calculated. In r²SCAN+rVV10 it's from the path's start to the saddle.", "eV": {"r²SCAN+rVV10": 0.69, "CCSD(T) on a cluster": 0.83, "HSE06-D3(BJ)": 0.67, "rev-vdW-DF2": 0.8, "RPBE": 1.18, "ωB97M-V": 0.89}, "agreement": "The slab's 4 methods with dispersion span 0.22 eV, or 32% of r²SCAN+rVV10's value.", "zero_point_term_to_add_eV": {"r²SCAN+rVV10": -0.01}}, {"quantity": "adsorption energy", "definition": "The energy of the path's start less that of the reactants apart. It's negative where the gas binds, before it reacts. Only places near the reacting sites were searched.", "eV": {"r²SCAN+rVV10": -0.32, "CCSD(T) on a cluster": -0.27, "HSE06-D3(BJ)": -0.52, "rev-vdW-DF2": -0.31, "RPBE": 0.16, "ωB97M-V": -0.31}, "agreement": "The slab's 4 methods with dispersion agree on the sign, and span 0.21 eV, or 66% of r²SCAN+rVV10's value. RPBE, without dispersion, has the opposite sign to r²SCAN+rVV10.", "zero_point_term_to_add_eV": {"r²SCAN+rVV10": 0.0}}, {"quantity": "reaction energy", "definition": "The energy of the path's end less that of the reactants apart. It's negative where the step releases energy. The product is the minimum in which this path ends, and may not be the lowest.", "eV": {"r²SCAN+rVV10": -1.33, "CCSD(T) on a cluster": -1.27, "HSE06-D3(BJ)": -1.56, "rev-vdW-DF2": -1.07, "RPBE": -0.41, "ωB97M-V": -1.14}, "agreement": "The slab's 4 methods with dispersion agree on the sign, and span 0.49 eV, or 37% of r²SCAN+rVV10's value. RPBE, without dispersion, has the same sign as r²SCAN+rVV10.", "zero_point_term_to_add_eV": {"r²SCAN+rVV10": 0.05}}], "rate_constants": {"about": "log₁₀ of rates in s⁻¹ over one saddle at one site, by harmonic transition-state theory. Each takes its method's energies, and r²SCAN+rVV10's quantum vibrations of the atoms that the zero-point terms cover, with those under 50 cm⁻¹ raised to that. The spread is that of the methods with dispersion. It isn't the whole error, since tunnelling, other paths, anharmonic motion and the other atoms' entropy are left out. None is given where a barrier is too low for the theory, or from a molecule that the method binds by under 3kT. They haven't been checked against measurements, and aren't rates of growth or etching.", "tables": [{"of": "From the gas over the saddle. It's for a free site and an ideal gas at 1 Torr, and holds while adsorbed molecules mostly desorb again. None is given where they would mostly fill the site.", "rates": [{"celsius": 1100, "log10_per_second": {"r²SCAN+rVV10": 0.0, "CCSD(T) on a cluster": -0.7, "HSE06-D3(BJ)": 0.8, "rev-vdW-DF2": -0.5, "RPBE": -3.0, "ωB97M-V": -0.8}, "spread_in_decades": 1.6}, {"celsius": 1350, "log10_per_second": {"r²SCAN+rVV10": 0.3, "CCSD(T) on a cluster": -0.3, "HSE06-D3(BJ)": 1.0, "rev-vdW-DF2": -0.1, "RPBE": -2.2, "ωB97M-V": -0.4}, "spread_in_decades": 1.4}, {"celsius": 1600, "log10_per_second": {"r²SCAN+rVV10": 0.6, "CCSD(T) on a cluster": 0.1, "HSE06-D3(BJ)": 1.2, "rev-vdW-DF2": 0.2, "RPBE": -1.6, "ωB97M-V": 0.0}, "spread_in_decades": 1.2}]}, {"of": "From the path's start over the saddle. The molecule can desorb instead, so this doesn't rank gases by how readily they react.", "rates": [{"celsius": 1100, "log10_per_second": {"r²SCAN+rVV10": null, "CCSD(T) on a cluster": null, "HSE06-D3(BJ)": 9.3, "rev-vdW-DF2": null, "RPBE": null, "ωB97M-V": null}}, {"celsius": 1350, "log10_per_second": {"r²SCAN+rVV10": null, "CCSD(T) on a cluster": null, "HSE06-D3(BJ)": 9.7, "rev-vdW-DF2": null, "RPBE": null, "ωB97M-V": null}}, {"celsius": 1600, "log10_per_second": {"r²SCAN+rVV10": null, "CCSD(T) on a cluster": null, "HSE06-D3(BJ)": 10.0, "rev-vdW-DF2": null, "RPBE": null, "ωB97M-V": null}}]}, {"of": "Backwards from the path's end over the saddle.", "rates": [{"celsius": 1100, "log10_per_second": {"r²SCAN+rVV10": 7.0, "CCSD(T) on a cluster": 6.5, "HSE06-D3(BJ)": 7.0, "rev-vdW-DF2": 7.5, "RPBE": 7.4, "ωB97M-V": 6.9}, "spread_in_decades": 1.0}, {"celsius": 1350, "log10_per_second": {"r²SCAN+rVV10": 8.0, "CCSD(T) on a cluster": 7.5, "HSE06-D3(BJ)": 7.9, "rev-vdW-DF2": 8.4, "RPBE": 8.3, "ωB97M-V": 7.9}, "spread_in_decades": 0.9}, {"celsius": 1600, "log10_per_second": {"r²SCAN+rVV10": 8.7, "CCSD(T) on a cluster": 8.3, "HSE06-D3(BJ)": 8.6, "rev-vdW-DF2": 9.0, "RPBE": 9.0, "ωB97M-V": 8.6}, "spread_in_decades": 0.7}]}]}, "states": {"about": "All of these are r²SCAN+rVV10's, unless a key names another method. An atom's number is its place in the cell, and a bonded neighbour is any atom within about 1.3 times the sum of the covalent radii, which at a saddle can be a mere contact. Energies count from the surface before the step, with any arriving gas far away. An imaginary wavenumber is from DFT's curvature along a direction that the optimiser's model gave, so its size is a lower limit. Stiff vibrations are the harmonic ones above 1300 cm⁻¹, of the atoms around the reacting bonds alone. A slab's gap and edges are those of the whole thin slab at its k-points, surface states and underside included, so they aren't the material's own. Those points omit Γ, so they can overstate even the slab's gap, and serve only to compare states. Where a molecule has no bound empty level, its LUMO is a state of its box. The dipole is the whole cell's, and is positive where its positive end is on top.", "in_order": [{"state": "the surface before the step", "is": "a minimum", "lengths_Å": {"Si5–H119": 1.49}, "stiff_vibrations_per_cm": [2171], "bonded_neighbours_Å": {"Si5": "H119 1.49, C18 1.88, C19 1.88, C15 1.88", "H119": "Si5 1.49"}, "bader_charges_e": {"Si5": 2.86, "H119": -0.69}, "gap_eV": {"r²SCAN+rVV10": 3.15, "HSE06-D3(BJ)": 3.76}, "band_edges_from_the_vacuum_eV": {"r²SCAN+rVV10": {"highest_filled": -6.18, "lowest_empty": -3.02}, "HSE06-D3(BJ)": {"highest_filled": -6.55, "lowest_empty": -2.79}}, "dipole_e_Å": -0.99}, {"state": "the arriving gas", "is": "a molecule of SiCl₂", "bonded_neighbours_Å": {"Si121": "Cl122 2.08, Cl123 2.08"}, "bader_charges_e": {"Si121": 1.51}, "homo_lumo_gap_eV": {"r²SCAN+rVV10": 3.3, "HSE06-D3(BJ)": 4.12}}, {"state": "the path's start", "is": "a minimum", "energy_eV": -0.32, "lengths_Å": {"Si121–Si5": 3.69, "Si121–H119": 2.18, "Si5–H119": 1.53}, "stiff_vibrations_per_cm": [1899], "bonded_neighbours_Å": {"Si5": "H119 1.53, C15 1.87, C19 1.87, C18 1.87", "H119": "Si5 1.53", "Si121": "Cl123 2.10, Cl122 2.10"}, "bader_charges_e": {"Si5": 2.84, "H119": -0.68, "Si121": 1.49, "sum over the atoms from the gas": -0.04}, "gap_eV": {"r²SCAN+rVV10": 3.07, "HSE06-D3(BJ)": 3.7}, "dipole_e_Å": -1.22}, {"state": "the saddle", "is": "a saddle", "energy_eV": 0.36, "lengths_Å": {"Si121–Si5": 2.52, "Si121–H119": 1.72, "Si5–H119": 1.71}, "angles_deg": {"H119–Si5–Si121": 43, "Si5–H119–Si121": 95}, "imaginary_wavenumber_per_cm": 210, "stiff_vibrations_per_cm": [1414], "bonded_neighbours_Å": {"Si5": "H119 1.71, C19 1.86, C15 1.88, C18 1.89, Si121 2.52", "H119": "Si5 1.71, Si121 1.72", "Si121": "H119 1.72, Cl123 2.08, Cl122 2.08, Si5 2.52"}, "bader_charges_e": {"Si5": 2.75, "H119": -0.77, "Si121": 1.63, "sum over the atoms from the gas": 0.12}, "gap_eV": {"r²SCAN+rVV10": 2.66, "HSE06-D3(BJ)": 3.24}, "dipole_e_Å": -1.22}, {"state": "the path's end", "is": "a minimum", "energy_eV": -1.33, "lengths_Å": {"Si121–Si5": 2.46, "Si121–H119": 1.47, "Si5–H119": 3.26}, "stiff_vibrations_per_cm": [2253], "bonded_neighbours_Å": {"Si5": "C18 1.89, C15 1.89, C19 1.90, Si121 2.46", "H119": "Si121 1.47", "Si121": "H119 1.47, Cl123 2.06, Cl122 2.06, Si5 2.46"}, "bader_charges_e": {"Si5": 2.27, "H119": -0.67, "Si121": 2.05, "sum over the atoms from the gas": 0.51}, "gap_eV": {"r²SCAN+rVV10": 3.11, "HSE06-D3(BJ)": 3.72}, "dipole_e_Å": -1.16}]}, "structures": {"about": "Positions in Å of the reacting groups and the atoms that hold them, with the vacuum along +z. The slab is periodic in its plane, so two bonded atoms may be printed a cell apart. The minima and saddles are r²SCAN+rVV10's.", "the path's start": "Si5 1.77 3.07 15.21; C15 0.89 1.54 14.63; C18 3.55 3.07 14.63; C19 0.89 4.61 14.63; H119 1.80 3.07 16.74; Si121 2.28 3.06 18.87; Cl122 0.97 1.47 19.25; Cl123 1.01 4.69 19.26", "the saddle": "Si5 1.74 3.09 15.27; C15 0.89 1.54 14.63; C18 3.54 3.08 14.67; C19 0.88 4.63 14.67; H119 0.87 2.86 16.72; Si121 2.12 3.46 17.74; Cl122 2.24 1.72 18.86; Cl123 0.82 4.65 18.83", "the path's end": "Si5 1.78 3.07 15.32; C15 0.89 1.54 14.66; C18 3.55 3.08 14.65; C19 0.89 4.61 14.66; H119 0.19 3.13 18.16; Si121 1.61 3.08 17.77; Cl122 2.37 1.42 18.73; Cl123 2.50 4.67 18.72"}, "run_times": ["relaxations with the learned potential PET-MAD and D3(BJ) (120 atoms): 16 s on 8 vCPUs (Intel Xeon).", "search for the step's paths with the learned potential PET-MAD and D3(BJ) (123 atoms): 1,151 s on 16 vCPUs (Intel Xeon).", "r²SCAN+rVV10 relaxation in our DFT code, with the learned potential PET-MAD choosing the steps, 2 runs (120 to 123 atoms): 25 to 94 s each on 16 vCPUs (AMD EPYC).", "r²SCAN+rVV10 single point in our DFT code, with a search for lower electronic states, 5 runs (120 to 123 atoms): 60 to 150 s each on 16 vCPUs (AMD EPYC).", "r²SCAN+rVV10 relaxation of a molecule in our DFT code, with the learned potential PET-MAD choosing the steps (3 atoms): 15 s on 8 vCPUs (AMD EPYC).", "r²SCAN+rVV10 single point of a molecule in our DFT code, with a search for lower electronic states (3 atoms): 24 s on 8 vCPUs (AMD EPYC).", "r²SCAN+rVV10 search for saddles and their ends in our DFT code, with the learned potential PET-MAD choosing the steps (123 atoms): 887 s on 16 vCPUs (Intel Xeon).", "rev-vdW-DF2 single point of a molecule in our DFT code, with a search for lower electronic states (3 atoms): 11 s on 8 vCPUs (AMD EPYC).", "RPBE single point of a molecule in our DFT code, with a search for lower electronic states (3 atoms): 6 s on 8 vCPUs (AMD EPYC).", "HSE06-D3(BJ) single point of a molecule in our DFT code, with a search for lower electronic states (3 atoms): 16 s on 8 vCPUs (AMD EPYC).", "ωB97M-V single point of a molecule in our DFT code, with a search for lower electronic states (3 atoms): 31 s on 8 vCPUs (AMD EPYC).", "rev-vdW-DF2 single point in our DFT code, with a search for lower electronic states (120 atoms): 41 s on 16 vCPUs (AMD EPYC).", "RPBE single point in our DFT code, with a search for lower electronic states (120 atoms): 37 s on 16 vCPUs (AMD EPYC).", "HSE06-D3(BJ) single point in our DFT code, with a search for lower electronic states (120 atoms): 16 s on one H200.", "ωB97M-V single point in our DFT code, with a search for lower electronic states (120 atoms): 37 s on one H200.", "rev-vdW-DF2 single points on 3 structures in our DFT code, with a search for lower electronic states (123 atoms): 132 s on 16 vCPUs (AMD EPYC).", "RPBE single points on 3 structures in our DFT code, with a search for lower electronic states (123 atoms): 122 s on 16 vCPUs (AMD EPYC).", "HSE06-D3(BJ) single points on 3 structures in our DFT code, with a search for lower electronic states (123 atoms): 54 s on one H200.", "ωB97M-V single points on 3 structures in our DFT code, with a search for lower electronic states (123 atoms): 132 s on one H200.", "r²SCAN+rVV10 force constants by finite differences in our DFT code, 4 runs (120 to 123 atoms): 174 to 451 s each on 16 vCPUs (AMD EPYC).", "r²SCAN+rVV10 force constants by finite differences in our DFT code (3 atoms): 42 s on 8 vCPUs (AMD EPYC).", "single points of a molecule or a capped cluster in HSE06-D3(BJ), ωB97M-V, r²SCAN+rVV10, in a triple-zeta basis, in our DFT code, 5 runs (3 to 17 atoms): 5 to 36 s each on 8 vCPUs (AMD EPYC, Intel Xeon).", "CCSD(T) of a molecule or a capped cluster in a triple-zeta basis, with MP2 in a quadruple-zeta one, in our DFT code, 2 runs (3 to 14 atoms): 19 to 44 s each on 8 vCPUs (AMD EPYC, Intel Xeon).", "CCSD(T) of a molecule or a capped cluster in a triple-zeta basis, with MP2 in a quadruple-zeta one, in our DFT code, 3 runs (17 atoms): 54 to 60 s each on 16 vCPUs (AMD EPYC)."]}